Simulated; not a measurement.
{"formula": "Pd5SnP", "space_group": "P4/mmm", "property": "surface energy and work function", "of": {"face": "(0 0 1)", "termination": "half a plane of P, with 2 Pd at 1.40 Å beneath it as cut"}, "method": {"name": "r²SCAN on a slab", "program": "dft", "known_error": "In our r²SCAN tests, work functions were 0.2 eV too low on average and up to 0.7 (37 faces of 16 crystals), and five elements' mean surface energies within 21% of measurement; compounds' are untested."}, "notes": ["The surface stress is rough: in our test on one face of a metal, it went from 0.8 to 1.9 N/m with the mesh and the thickness.", "The cut leaves half of one plane on each side, and a face that ends in a whole plane can have very different values.", "The cut breaks 25.5 Pd–P (2.43 Å) and 12.8 Pd–Pd (2.80 Å) bonds per nm², for the two new faces together.", "The slab is bare and stoichiometric. A learned potential (PET-OMat) chose its cut and starting positions, from which r²SCAN relaxed it. A reconstruction may have been missed, and no other thickness was tried.", "The values leave out spin–orbit coupling."], "values": {"surface_energy_J_per_m2": 1.33, "work_function_eV": 5.48, "tensile_surface_stress_averaged_over_directions_N_per_m": 0.9, "outer_atoms_move_out_from_slab_middle_A": {"P": -0.36}}, "structure": {"cell": {"a": 3.958, "c": 6.969}, "sites": [["Pd", "1a", 0, 0, 0], ["Pd", "4i", 0, 0.5, 0.2989], ["Sn", "1c", 0.5, 0.5, 0], ["P", "1b", 0, 0, 0.5]], "relaxed_in": "r²SCAN", "starting_structure": "a calculated one from the Materials Project", "slab": {"atoms": 28, "thickness_A": 13.9, "surface_cell": {"a": 5.6, "b": 5.6, "gamma": 90.0}}}, "ground_state": {"method": "r²SCAN", "program": "dft", "energy_above_hull_meV_per_atom": 0, "magnetic_order": "none"}, "notes_on_the_results": {"notes": ["Another cut of this face gives 1.29 J/m², as the mean of its two sides."]}, "run_times": {"this_property": ["The learned potential PET-OMat, first guess at the structure, which DFT may not use (7 atoms): 9 s on 4 vCPUs (AMD EPYC).", "The learned potential PET-OMat, screening and relaxations of candidate slabs, 3 runs (at most 112 atoms): from 40 s (1 face) to 2.8 min (13 faces) on 16 vCPUs (AMD EPYC), summing to 4.1 min.", "r²SCAN relaxation in a fixed cell, 5 runs (cell with vacuum): from 34 s (28 atoms, 49 k-points, 5 steps) to 98 s (56 atoms, 30 k-points, 4 steps) on 16 vCPUs (AMD EPYC), summing to 4.4 min.", "r²SCAN single point, 7 runs: from 16 s (14 atoms, 10×10×10 k-mesh) to 1.9 min (56 atoms, 56 k-points, cell with vacuum) on 16 vCPUs (AMD EPYC), summing to 5.4 min.", "r²SCAN single point, 2 runs (7 atoms): 36 s (1,904 k-points) and 84 s (2,100 k-points) on 4 vCPUs (AMD EPYC).", "Together these used 3.9 vCPU-hours.", "These runs were for 5 cuts of its faces together."]}}